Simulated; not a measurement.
{"formula": "C7H14MnO12", "space_group": "P-1", "property": "magnetocrystalline anisotropy and orbital moments", "method": {"name": "r²SCAN with spin–orbit coupling, in the projected form, by second variation", "program": "dft", "known_error": "On insulators with first-row d³ or high-spin d⁵ ions in our tests, it missed the measured anisotropy by up to 0.35 meV per magnetic atom. On eight of those in the DFT code, second variation missed by up to 0.13 meV, which was half of that crystal's measured value, and gave the wrong sign for one with a tiny anisotropy. r²SCAN has no unique form for spins that can tilt. On 60 random magnets with small cells, in the DFT code but with older PAW data and coarser k-meshes, the spin–orbit part in its multicollinear form, which we trust less, differed from the projected form's by a median of 21%, and had the other sign for 6. In the projected form, second variation came within 10% of self-consistent runs for 56 of the 58 of those that had both."}, "notes": ["These values belong to the calculated collinear order, which may well not be the real one, and another order would have others.", "Spin–orbit coupling is added to the collinear state by second variation. In r²SCAN the spin moments within atomic spheres are Mn ±4.21 μB. This calculation leaves out the U, so its moments and gap differ from the ground state's. Without spin–orbit coupling, and on a rough k-mesh, the gap is about 1.4 eV.", "The anisotropy is for 0 K, and includes the dipolar energy.", "The remaining notes are on the crystal's structure and ground state.", "In our tests on oxides of divalent Mn or Ni, the gap in r²SCAN with a U was mostly too narrow, by up to 1.8 eV.", "r²SCAN+U+rVV10 can choose the wrong magnetic order, or give one to a crystal that really has none."], "structure": {"cell": {"a": 7.249, "b": 9.976, "c": 10.147, "alpha": 61.63, "beta": 76.85, "gamma": 69.09}, "sites": [["Mn", "2i", 0.1811, 0.2403, 0.132], ["H", "2i", -0.0082, 0.8358, 0.2084], ["H", "2i", 0.0234, 0.9619, 0.6694], ["H", "2i", 0.0694, 0.8337, 0.6113], ["H", "2i", 0.1389, 0.8601, 0.9667], ["H", "2i", 0.2657, 0.9935, 0.0465], ["H", "2i", 0.2821, 0.5494, 0.6273], ["H", "2i", 0.2668, 0.7057, 0.7947], ["H", "2i", 0.3606, 0.8388, 0.9483], ["H", "2i", 0.3582, 0.1681, 0.3947], ["H", "2i", 0.4021, 0.9235, 0.18], ["H", "2i", 0.4091, 0.4375, 0.9133], ["H", "2i", 0.4058, 0.3077, 0.8679], ["H", "2i", 0.4728, 0.0369, 0.3389], ["H", "2i", 0.4854, 0.6893, 0.7932], ["C", "2i", 0.06, 0.58, 0.1485], ["C", "2i", 0.078, 0.7248, 0.2901], ["C", "2i", 0.1279, 0.7187, 0.4222], ["C", "2i", 0.126, 0.5897, 0.2731], ["C", "2i", 0.2368, 0.5644, 0.5254], ["C", "2i", 0.2778, 0.4358, 0.4987], ["C", "2i", 0.3808, 0.267, 0.6039], ["O", "2i", 0.0037, 0.7102, 0.0362], ["O", "2i", 0.0542, 0.8462, 0.705], ["O", "2i", 0.0759, 0.839, 0.4471], ["O", "2i", 0.0579, 0.4465, 0.1704], ["O", "2i", 0.2336, 0.9213, 0.9313], ["O", "2i", 0.2233, 0.4465, 0.3749], ["O", "2i", 0.299, 0.0178, 0.1202], ["O", "2i", 0.388, 0.1486, 0.3048], ["O", "2i", 0.3933, 0.6262, 0.8304], ["O", "2i", 0.4064, 0.3255, 0.9547], ["O", "2i", 0.4006, 0.16, 0.566], ["O", "2i", 0.4361, 0.2507, 0.7205]], "relaxed_in": "r²SCAN+U+rVV10 (U = 1.7 eV on Mn)", "starting_structure": "a measured one from the Crystallography Open Database"}, "values": {"anisotropy_constant_MJ_per_m3": 0.0027, "anisotropy_energy_meV_per_magnetic_atom": 0.0051, "easy_axis": "[1 −0.02 −0.17]", "hard_axis": "[−0.34 1 −0.59]", "direction_is_clear_of_the_known_error": false}, "ground_state": {"method": "r²SCAN+U+rVV10", "program": "dft", "energy_above_hull_meV_per_atom": 110, "magnetic_order": "antiferromagnetic"}, "notes_on_the_results": {"notes": ["In the calculated order, spins are opposed in all of the Mn–Mn pairs at 4.61 Å and in all at 6.50 Å. The real crystal's pattern can be another.", "The easiest direction comes out as [1 −0.02 −0.17]. Spins along [−0.06 0.29 1] cost 0.0051 meV per magnetic atom more, and along [−0.34 1 −0.59], the hardest, 0.0341. The barrier between the first two is K = 0.0027 MJ/m³. K is less than semilocal functionals usually miss by in an insulator, so which direction is easier isn't settled.", "In meV per magnetic atom, the energy along [−0.06 0.29 1] less that along [1 −0.02 −0.17] is made of +0.0021 from spin–orbit coupling in second variation and +0.0031 from the dipolar fields between the atoms (without a sample's shape). Half the change in each element's spin–orbit energy is Mn +0.0042, H +0.0000, C +0.0004, O −0.0025. That splits what two elements cause together equally between them, and would add up to the first part if second order were exact.", "Orbital moments projected on orthogonalised (Löwdin) atomic orbitals are all under 0.002 μB.", "The dipolar part is summed over the spin density of the run without spin–orbit coupling. It leaves out each atom's field on itself, taking an atom to be all the points that lie nearest to it. With touching spheres as the atoms, it would be +0.0066 meV per magnetic atom, in place of +0.0031.", "In its projected form, r²SCAN sees the spin density only along the direction that is being tested, so a tilt of the spins away from that direction has no exchange field.", "The finest k-mesh has 192 points, with a smearing of 0.05 eV. The directions are compared by their free energies at that smearing. The PAW data and the cutoff, of 594 eV, are the defaults of the DFT code.", "The remaining notes are on the crystal's structure and ground state.", "Its volume ends 5% smaller than in the measured structure from which it began. The calculation leaves out thermal and zero-point expansion."]}, "run_times": {"this_property": ["r²SCAN single point (68 atoms, 24 k-points, spin-polarised): 46 s on 8 vCPUs (Intel Xeon).", "NumPy and SciPy, dipolar sum over the spin density: 55 s on 8 vCPUs (Intel Xeon).", "r²SCAN single point with force-theorem magnetic anisotropy, continued from the converged state, 2 runs (68 atoms, 24 k-points, spin-polarised): 1.9 min and 9.1 min (192-point k-mesh for the non-self-consistent bands) on 8 vCPUs (Intel Xeon).", "Together these used 1.7 vCPU-hours."]}}